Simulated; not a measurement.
{"formula": "HfTiN", "space_group": "C2/m", "property": "electric field gradients and quadrupole couplings", "method": {"name": "r²SCAN", "program": "dft", "known_error": "In our tests on 74 crystals, 83 quadrupole couplings of various elements lay typically 10% from the measured ones, and within 25% four times in five, though small ones can be far off."}, "notes": ["The gradients are for atoms at rest. Vzz is the tensor's principal value of largest size. A coupling is the size of eQVzz/h, for the isotope's tabulated quadrupole moment Q (Stone, IAEA, INDC(NDS)-0833, 2021).", "Spin–orbit coupling is left out, which can move the gradients at and beside Hf. In our tests it moved some heavy elements' by next to nothing, and Bi's in Bi₂Se₃ by over half."], "caution": "Some of these results are doubtful; see the notes after them.", "values": {"sites": {"Hf": {"Vzz_1e21_V_per_m2": -3.31, "asymmetry": 0.5, "isotope": "177Hf", "quadrupole_coupling_size_MHz": 270, "highest_NQR_line_MHz": 56.4}, "Ti": {"Vzz_1e21_V_per_m2": -0.59, "asymmetry": 0.31, "isotope": "49Ti", "quadrupole_coupling_size_MHz": 3.55, "highest_NQR_line_MHz": 0.754}, "N": {"Vzz_1e21_V_per_m2": -0.27, "asymmetry": 0.62, "Vzz_axis": "at 15° to its shortest bond (to Ti)", "isotope": "14N", "quadrupole_coupling_size_MHz": 0.134, "highest_NQR_line_MHz": 0.122}}}, "structure": {"cell": {"a": 11.218, "b": 3.121, "c": 5.368, "beta": 116.99}, "sites": [["Hf", "4i", 0.1196, 0, 0.2989], ["Ti", "4i", 0.3637, 0, 0.1931], ["N", "4i", 0.2489, 0, 0.7574]], "relaxed_in": "r²SCAN", "starting_structure": "a calculated one from the Alexandria database"}, "ground_state": {"method": "r²SCAN", "program": "dft", "energy_above_hull_meV_per_atom": 36, "magnetic_order": "none"}, "notes_on_the_results": {"notes": ["By Löwdin's projections, N's p orbital along the axis of Vzz holds 1.41 electrons, and the two across it 1.41 each on average. These counts move charge from anions to cations, so they compare only between sites with like neighbours, and to about 0.03 electron. In our tests an imbalance of under 0.2 electron followed the gradient poorly.", "At Hf and Ti, a coarser mesh of k-points may change the gradient by up to a quarter, or by 0.04 × 10²¹ V/m² where it is small.", "The remaining notes are on the crystal's structure and ground state.", "Another structure of this formula, one from OQMD in space group Cmmm, lies 17 meV per atom below the crystal."]}, "run_times": {"this_property": ["r²SCAN single point with electric field gradients, 2 runs (6 atoms): 16 s (2,304 k-points) and 32 s (5,445 k-points) on 16 vCPUs (AMD EPYC).", "r²SCAN single point (6 atoms, 1,125 k-points): 40 s on 4 vCPUs (AMD EPYC).", "Together these used 15 vCPU-minutes."]}}